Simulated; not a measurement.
{"fragment": "Hacac", "formula": "C5H8O2", "abbreviations": {"Hacac": "acetylacetone (enol), C5H8O2"}, "face": "NiSi(111)", "about": "Part of a network of reactions for the thermal atomic layer deposition of NiSi on itself. The slab was cut from the crystal at rev-vdW-DF2's lattice (a = 5.156, b = 3.364, c = 5.600 Å), and is 8.2 Å thick, with its lowest 57% of atoms held and Ni and Si outermost. In rev-vdW-DF2 it had the lowest surface energy, by only 1 to 3%, of 39 endings of 9 low-index faces that aren't polar, each in its smallest cell, at chemical potentials midway between those of the film's equilibria with its two neighbouring solids. In rev-vdW-DF2's tests of this slab with Cl, CO and an adatom, a finer k-mesh than the energies' moved an energy of adsorption by up to 0.01 eV (0.8%), a wider cell (where the site was the same) by 0.009 eV (0.7%), and more held layers by 0.03 eV (2.3%), where the percentages are of those energies' mean size.", "method": "Plane-wave PAW DFT. rev-vdW-DF2 made the structures and vibrations, from starts that learned potentials proposed, and r²SCAN+rVV10, optB88-vdW and RPBE are single points on those structures. optB88-vdW is close kin to rev-vdW-DF2, so their agreement shows little, and RPBE has no dispersion, so it binds large fragments too weakly. A star marks what is adsorbed. Each fragment is alone in its cell on a clean face, where a film that grows is crowded and rough. Energies are electronic, with no zero-point energy unless they say so. The slab is Ni42Si48, with its lowest 51 atoms held, in a cell of 1.16 nm² by 25 Å, with a dipole correction. Its k-mesh is 2×2 shifted for structures and 3×3 shifted for energies, which are extrapolated from a Gaussian smearing of 0.2 eV. Each energy had a search for lower electronic states. rev-vdW-DF2's also tested for a magnet, and the other methods have spin only where it found one. Free molecules and solids were relaxed in rev-vdW-DF2 too, in cells and meshes of their own, and each method has one cutoff for them and the slab. Atoms count as bonded within 1.22 times the sum of their covalent radii plus 0.1 Å, and hollows of different stacking aren't told apart. Wavenumbers are with the slab held still, so by the reduced mass the stretch of a bond to one of its atoms is too low, by up to about half where that atom is much the lighter.", "search": "The learned potential PET-MAD relaxed 112 starts, which were made by docking it at random sites. It then tried 96 changes to the lowest. Another learned potential relaxed 144 more starts. DFT relaxed 5 of the proposed structures.", "known_errors": ["Against 9 binding energies of H, O and small molecules on Ru, Rh and Ir, derived from measurements, the mean absolute error was 0.33 eV (29% of the mean size) in rev-vdW-DF2, 0.49 (43%) in r²SCAN+rVV10, 0.33 (29%) in optB88-vdW and 0.29 (25%) in RPBE. In rev-vdW-DF2, all of them were too strong. RPBE's error is mostly that of NH₃ and two alkanes, which it binds too weakly or not at all. In rev-vdW-DF2, 7 differences between them of over 0.2 eV (0.61 on average) were 25% off, and 100% had the right sign. So rev-vdW-DF2 missed our pass mark (0.2 eV and 25%, with differences under 50% off and 85% right in sign). Trends between faces are barely tested. No measured case had a halogen, a precursor or a large ligand, or was on Mo or a compound.", "A random 75 early fragments were searched again, about three times as hard and from another seed. In rev-vdW-DF2 that found a state over 0.1 eV lower (3% of a mean formation energy) in 6 of them, by at most 0.8 eV. The larger ones among them had had about 50 to 65 starts on PET-MAD, where later ones have 112."], "first_starts_that_became_something_else_on_PET-MAD": {"CH3CCHC(CH3)O* + OH*": 1}, "adsorption_energy_eV": {"reaction": "Hacac(g) → Hacac*", "rev-vdW-DF2": -1.72, "r²SCAN+rVV10": -2.15, "optB88-vdW": -1.74, "RPBE": -0.02, "range": "2.13 eV, 151% of their mean size (0.43 eV without RPBE)", "signs": "too near zero to tell"}, "formation_energy_eV": {"reaction": "5 CH4(g) + 2 H2O(g) → Hacac* + 8 H2(g)", "rev-vdW-DF2": 3.58, "r²SCAN+rVV10": 3.87, "optB88-vdW": 3.49, "RPBE": 6.09, "range": "2.60 eV, 61% of their mean size (0.38 eV without RPBE)", "signs": "agree"}, "desorption": {"about": "Whole, by detailed balance with an ideal gas, assuming that every collision sticks with no barrier, on 15 sites a nm². It may react sooner. The adsorbate's atoms vibrate harmonically on a rigid slab, with imaginary modes and those under 50 cm⁻¹ raised to that, which understates the entropy of what is loosely bound.", "°C": [200, 300, 400], "rev-vdW-DF2_zero_point_change_on_adsorbing_eV": 0.01, "free_energy_of_adsorption_at_10_Pa_eV": {"rev-vdW-DF2": [-0.16, 0.16, 0.47], "r²SCAN+rVV10": [-0.6, -0.28, 0.04], "optB88-vdW": [-0.18, 0.14, 0.45]}, "log10_rate_constant_per_s": {"rev-vdW-DF2": [2.2, 5.2, 7.4], "r²SCAN+rVV10": [-2.4, 1.4, 4.1], "optB88-vdW": [2.0, 5.1, 7.2], "range": [4.6, 3.8, 3.3]}, "unbound_at_this_structure_or_too_weakly_bound_for_a_rate_in": ["RPBE"]}, "in_rev-vdW-DF2": {"bonded": "C to 1 Si (×3); O to 1 Ni and 1 Si", "bonds_to_the_slab_Å": {"C5–Si(s)": [1.94], "O6–Si(s)": [1.76], "O6–Ni(s)": [2.1], "C7–Si(s)": [1.96], "C9–Si(s)": [1.99]}, "own_bonds_Å": {"C1–C5": 1.52, "C5–O6": 1.51, "C5–C7": 1.54, "C7–C9": 1.55, "C9–C10": 1.53, "C9–O14": 1.45}, "bader_charge_e": -2.51, "bader_charges_e": {"C1": 0.02, "C5": -0.22, "O6": -1.25, "C7": -0.57, "C9": -0.1, "C10": 0.01, "O14": -1.04}, "work_function_eV": {"clean": 4.92, "with_it": 4.44}, "d_band_centre_of_the_bonded_atoms_when_clean_eV": -1.9, "largest_move_of_a_slab_atom_Å": 0.75, "wavenumbers_cm-1": "79 159 168 199 220 235 253 258 270 281 326 352 434 471 507 554 602 665 728 820 865 925 984 1007 1037 1047 1066 1103 1121 1242 1264 1347 1348 1418 1423 1426 1428 2892 2917 2918 2976 2991 2996 3060 3629", "poses_and_their_eV_above_it_on_the_structures_mesh": [["C to 1 Si (×3); O to 1 Ni and 1 Si", 0.0], ["O to 1 Si; C to 1 Si", 0.03], ["C to 1 Si (×3); O to 1 Ni and 1 Si", 0.08], ["O to 1 Si (×2); C to 1 Si", 0.15]], "structure_Å": "C1 0.00 0.00 2.41; H2 -0.70 0.35 3.18; H3 1.02 0.05 2.80; H4 -0.24 -1.05 2.17; C5 -0.15 0.86 1.17; O6 -1.57 0.63 0.72; C7 0.02 2.38 1.39; H8 -0.71 2.70 2.16; C9 1.42 2.95 1.75; C10 1.26 4.25 2.53; H11 2.24 4.71 2.73; H12 0.65 4.98 1.98; H13 0.77 4.04 3.50; O14 2.14 1.98 2.55; H15 3.02 2.35 2.75; Si(s) 1.00 0.35 -0.31; Si(s) -1.94 -0.67 -0.41; Ni(s) -2.82 1.81 -0.48; Si(s) -0.53 3.14 -0.33; Si(s) 2.40 3.21 0.04"}, "run_times": ["a search for a fragment's poses with the learned potential PET-MAD (105 atoms): 1,118 s on 16 vCPUs (AMD EPYC).", "relaxations with a learned potential, and not DFT (105 atoms): 27 s on one shared H100.", "rev-vdW-DF2 relaxation of a slab, 6 runs (90 to 105 atoms): 40 to 210 s each on 16 vCPUs (AMD EPYC).", "rev-vdW-DF2 single point on a slab, with a search for lower electronic states, 4 runs (90 to 105 atoms): 27 to 323 s each on 16 vCPUs (AMD EPYC).", "r²SCAN+rVV10 single point on a slab, with a search for lower electronic states, 2 runs (90 to 105 atoms): 126 to 150 s each on 16 vCPUs (AMD EPYC).", "optB88-vdW single point on a slab, with a search for lower electronic states, 2 runs (90 to 105 atoms): 44 to 70 s each on 16 vCPUs (AMD EPYC).", "RPBE single point on a slab, with a search for lower electronic states, 2 runs (90 to 105 atoms): 29 to 61 s each on 16 vCPUs (AMD EPYC).", "rev-vdW-DF2 force constants of an adsorbate by finite differences in the DFT code, 3 runs (105 atoms): 366 to 643 s each on 16 vCPUs (AMD EPYC)."]}